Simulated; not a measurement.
{"formula": "ZnInGaSe3S", "space_group": "P1", "property": "piezoelectric response", "method": {"name": "r²SCAN+rVV10, from the Berry phases and stresses of strained cells, the Born charges and the vibrations at Γ, at 0 K, with the response to a field in r²SCAN", "program": "dft", "known_error": "In our tests of r²SCAN on three crystals like wurtzite, d₃₃ was 2 to 20% from the measured one, and a soft crystal's coefficients, or those whose electrons' and atoms' parts largely cancel, can be much further off."}, "notes": ["The coefficients are the independent ones of one domain, in Voigt's notation, with x along a and y in the plane of a and b. e is for a held strain, and d for a free crystal. Both change sign in the inverted crystal.", "The remaining notes are on the crystal's structure and ground state.", "The gap in r²SCAN+rVV10 is typically 20 to 30% too narrow, by our tests."], "values": {"largest_longitudinal_e_C_per_m2": 0.26, "largest_longitudinal_d_pC_per_N": 4.2, "largest_shear_d_pC_per_N": 8.3, "size_of_hydrostatic_d_pC_per_N": 0.3, "largest_longitudinal_g_mV_m_per_N": 48.7, "largest_thickness_coupling_k2_percent": 0.9, "largest_shear_thickness_coupling_k2_percent": 1.7, "largest_clamped_film_e31f_C_per_m2": 0.24, "largest_harvesting_figure_GPa": 0.66, "e_C_per_m2": {"e11": 0.01, "e12": 0.01, "e13": 0.01, "e14": 0.16, "e15": 0.06, "e16": 0.01, "e21": 0.01, "e22": 0.03, "e23": 0.02, "e24": -0.08, "e25": 0.17, "e26": 0.0, "e31": 0.04, "e32": -0.07, "e33": -0.01, "e34": 0.02, "e35": 0.01, "e36": 0.23}, "d_pC_per_N": {"d11": 0.3, "d12": -0.2, "d13": -0.1, "d14": 4.6, "d15": 1.6, "d16": 0.3, "d21": -0.5, "d22": 0.7, "d23": 0.1, "d24": -2.5, "d25": 4.9, "d26": -0.1, "d31": 1.9, "d32": -1.7, "d33": -0.3, "d34": 0.7, "d35": 0.2, "d36": 7.5}}, "structure": {"cell": {"a": 5.647, "b": 5.648, "c": 6.715, "alpha": 65.14, "beta": 65.15, "gamma": 89.31}, "sites": [["Zn", "1a", 0, 0, 0], ["In", "1a", 0.5076, 0.4884, 0.004], ["Ga", "1a", 0.7571, 0.2443, 0.5103], ["Se", "1a", 0.1151, 0.0817, 0.2824], ["Se", "1a", 0.3762, 0.8862, 0.725], ["Se", "1a", 0.6166, 0.6255, 0.2828], ["S", "1a", 0.8935, 0.3619, 0.739]], "relaxed_in": "r²SCAN+rVV10", "starting_structure": "a calculated one from the Open Quantum Materials Database"}, "ground_state": {"method": "r²SCAN+rVV10", "program": "dft", "energy_above_hull_meV_per_atom": 12, "magnetic_order": "none"}, "notes_on_the_results": {"notes": ["Elastic constants, with the atoms free and no field: C₁₁ = 60.5, C₁₂ = 29.6, C₁₃ = 36.2, C₂₂ = 61.1, C₂₃ = 36.4, C₃₃ = 63.3, C₄₄ = 35.2, C₅₅ = 34.9 and C₆₆ = 30.6 GPa, among others.", "The longitudinal e is largest in size along (x, y, z) = (0.45, −0.68, 0.58), at −0.26 C/m². Of that, +0.57 comes from the electrons with the atoms held, and −0.83 from the atoms' shifts.", "A plate's most nearly longitudinal thickness vibration has a coupling k² of up to 0.9%, with the plate's normal along (x, y, z) = (0.41, −0.73, 0.56). Along it, the static permittivity with the cell held is 9.6, and the stiffness against stretching is 84 GPa. A shear thickness vibration's k² is up to 1.7%, with the normal along (x, y, z) = (0.69, −0.15, 0.70). Its motion is along (x, y, z) = (0.10, 0.99, 0.14), with an e of 0.22 C/m² in size and a stiffness at zero field of 31.7 GPa. The static permittivity along that normal is 9.6.", "In a film that its substrate holds in the plane, the transverse coefficient e₃₁,f, which is the charge on its faces for a stretch in the plane, is up to 0.24 C/m² in size, with the film's normal along (x, y, z) = (0.00, 0.00, 1.00). With that normal, e₃₁,f is −0.24 C/m² for a stretch along (x, y, z) = (−0.62, 0.78, 0.00), against +0.22 for one across that. Of the −0.24, +0.55 comes from the electrons with the atoms held, and −0.79 from the atoms' shifts. The harvesting figure e₃₁,f²/ε is up to 0.66 GPa, with the normal along (x, y, z) = (0.00, 0.00, 1.00), where the film's relative permittivity is 9.9.", "In size, the largest longitudinal d is 4.2 pC/N, along (x, y, z) = (0.41, −0.71, 0.58). The largest voltage coefficient g of a plate with electrodes on its faces, which is d over the free crystal's permittivity, both along its normal, is 48.7 mV m/N, along (x, y, z) = (0.42, −0.71, 0.57). The largest shear coefficient of any cut is 8.3 pC/N in size, with the field along (x, y, z) = (−0.01, 0.00, 1.00), and the shear in the plane normal to the field. The hydrostatic coefficient, which is the polarisation that an equal pressure on all sides gives, is 0.3 pC/N in size."]}, "run_times": {"this_property": ["r²SCAN+rVV10 finite-difference Γ-point phonons with their ground state (7 atoms, 100 k-points): 1.7 min on 16 vCPUs (AMD EPYC).", "r²SCAN DFPT permittivity and Born charges with their ground state (7 atoms, 100 k-points, further k-points of its own for the field's response): 54 s on 16 vCPUs (AMD EPYC).", "r²SCAN+rVV10 single point with Berry-phase polarisation, 13 runs (7 atoms, 180 k-points): 8 to 14 s each on 16 vCPUs (AMD EPYC), summing to 2.3 min.", "Together these used 79 vCPU-minutes."]}}